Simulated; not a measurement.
{"formula": "Cu2InAlS4", "space_group": "I-42m", "property": "point defect", "of": {"defect": "N on S's site"}, "method": {"name": "DD-RSH-CAM supercell at one k-point, with the atoms held where r²SCAN left them after a search in PBEsol, and corrected for its size", "program": "VASP 6.6.1, with our DFT code for the band gap and the permittivities, and pydefect 0.10.1 for the correction", "known_error": "Four deep acceptors' levels were 0.4 to 1.2 eV deeper than measured."}, "notes": ["Charges from +1 to −1 were calculated, in a supercell of 48 atoms whose images lie 10.1 Å apart. There, at one mean-value k-point, away from Γ, VASP relaxed six defect structures with PBEsol, and then, with r²SCAN, the best at each charge that the defect held. A relaxation stops, often at its first step in the second functional, once it is predicted to gain under 4 meV more in the first or 8 meV in the second, and that gain is counted. One that runs out of steps may have up to 50 meV left. The size correction (after Kumagai and Oba) uses a static permittivity of 8.7 to 9.8 by axis.", "Only the nearest neighbours are listed, so longer bonds may be left out.", "The remaining notes are on the crystal's structure and ground state.", "r²SCAN puts Cu's and Ag's filled d levels too high, so such a compound's gap is typically 0.6 to 1.1 eV too narrow, and can close."], "caution": "Some of these results are doubtful; see the notes after them.", "values": {"host_band_gap_eV": 2.41, "stable_charges": [0, -1], "further_charges_may_be_stable": true, "transition_levels": [{"charges": "0/-1", "above_valence_band_eV": 1.52, "below_conduction_band_eV": 0.89}]}, "structure": {"cell": {"a": 5.416, "c": 10.739}, "sites": [["Cu", "4d", 0, 0.5, 0.25], ["In", "2a", 0, 0, 0], ["Al", "2b", 0, 0, 0.5], ["S", "8i", 0.2325, 0.2325, 0.3689]], "relaxed_in": "r²SCAN", "starting_structure": "a calculated one from the Alexandria database"}, "ground_state": {"method": "r²SCAN", "program": "our DFT code", "energy_above_hull_meV_per_atom": 4, "magnetic_order": "none"}, "notes_on_the_results": {"notes": ["VASP then ran DD-RSH-CAM on three of the defect's structures and on the perfect cell, with the atoms held. Those are the states that were stable in r²SCAN or might become so, and the hybrid hasn't tested any other charge. The valence-band top is the perfect cell's highest level, moved by r²SCAN's step from its k-point to the true top, and the gap of 2.4 eV is DD-RSH-CAM's by our DFT code. DD-RSH-CAM's share of exact exchange falls from 100% at short range to 15% at long range, which is the inverse of the crystal's electronic permittivity, and is half way between at 0.4 Å. In our tests DD-RSH-CAM gives Cu₂O its measured gap, but makes those of CuCl, CuBr and CuI 0.5 to 0.8 eV too wide.", "As the Fermi level rises through the gap, the defect's charge goes from 0 to −1. (0/−1) lies 1.52 eV above the valence-band top and 0.89 eV below the conduction-band bottom. No positive state was found to be stable in the gap (but no starting structure put a second hole into the first one's distortion).", "Counting from the valence-band top, the study from r²SCAN's energies, in HSE06's gap of 1.8 eV, has (0/−1) at 0.67 eV. That puts (0/−1) 1.09 eV below HSE06's conduction-band bottom. That study's energy at a charge of 0 isn't plain r²SCAN's, whose self-interaction tends to spread a carrier. The trapped hole's energy is taken from its orbital, as calculated in the same structure without that carrier.", "At a charge of −1, it has 1 Al at 1.82 Å, 2 Cu at 1.98 Å and 1 In at 2.12 Å, where S had 1 Al at 2.27 Å, 2 Cu at 2.31 Å and 1 In at 2.49 Å. At a charge of 0, with one unpaired electron and 85% of the atoms' spin on one Cu, it has 1 Al at 1.85 Å, 2 Cu at 1.96 Å and 1 In at 2.14 Å, where S had 1 Al at 2.27 Å, 2 Cu at 2.31 Å and 1 In at 2.49 Å.", "At a charge of 0, DD-RSH-CAM leaves a force of 1.2 eV/Å, net of any in the perfect cell, on an atom, so that state might gain up to some tenths of an eV by relaxing. With self-interaction taken out, the study in r²SCAN traps a hole 0.67 eV from the valence-band top, at a charge of 0. Methods can differ by half an eV or more on such a carrier, even on one structure."]}, "run_times": {"this_property": ["Our DFT code, r²SCAN DFPT permittivity and Born charges with their ground state (8 atoms, 147 k-points, 9×9×9 k-mesh for the density and further k-points of its own for the field's response): 41 s on 16 vCPUs (AMD EPYC).", "Our DFT code, RPA@r²SCAN dielectric matrix at one q-point with its ground state (8 atoms, 4 k-points, 657 empty bands, 150 eV screening cutoff): 11 s on 16 vCPUs (AMD EPYC).", "Our DFT code, DD-RSH-CAM single point (8 atoms, 5×5×5 k-mesh): 43 s on 16 vCPUs (AMD EPYC).", "Our DFT code, DD-RSH-CAM's screened stand-in single point with band energies (8 atoms, 5×5×5 k-mesh, bands at 1 k-point): 54 s on 16 vCPUs (AMD EPYC).", "Our DFT code, r²SCAN single point (8 atoms, 75 k-points): 8 s on 4 vCPUs (AMD EPYC).", "Our DFT code, HSE06 single point with band energies (8 atoms, 5×5×5 k-mesh, bands at 1 k-point): 44 s on 16 vCPUs (AMD EPYC).", "Our DFT code, r²SCAN single point with band energies (8 atoms, 147 k-points, bands at 4 k-points): 9 s on 4 vCPUs (AMD EPYC).", "Our DFT code, r²SCAN DFPT Γ-point phonons, permittivity and Born charges with their ground state (8 atoms, 147 k-points, 9×9×9 k-mesh for the density and further k-points of its own for the field's response): 49 s on 16 vCPUs (AMD EPYC).", "pydefect, finite-size charge corrections, 10 runs: 2 s each on 4 vCPUs, summing to 20 s.", "Its runs, timed or not, include those on the perfect crystal, and the semilocal search for the defect's structures."]}}